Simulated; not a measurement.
{"formula": "Rb3AsCl7", "space_group": "P4/mbm", "property": "electric field gradients and quadrupole couplings", "method": {"name": "r²SCAN+rVV10", "program": "dft", "known_error": "In our tests on 74 crystals, none a known magnet or with a U, 83 quadrupole couplings lay typically 10% from the measured ones, but small ones can be far off, and in four salts with nearly degenerate d orbitals Fe's Mössbauer splittings were mostly 1.6 to 3 times too large."}, "notes": ["The gradients are for atoms at rest. Vzz is the tensor's principal value of largest size. A coupling is the size of eQVzz/h, for the isotope's tabulated quadrupole moment Q (Stone, IAEA, INDC(NDS)-0833, 2021). A site's number counts its element's sites in the structure's order.", "The gradients are those of the magnetic state, whose order, uneven filling of the orbitals or slight distortion can give a site a gradient or an asymmetry that the structure's symmetry forbids. Where it makes a site's atoms differ, the largest is given. An NQR line leaves out the hyperfine field of that order, which would split it.", "The remaining notes are on the crystal's structure and ground state.", "r²SCAN+rVV10 can choose the wrong magnetic order, or give one to a crystal that really has none."], "caution": "The crystal's structure or ground state is in some doubt; see the notes after the results.", "structure": {"cell": {"a": 9.685, "c": 6.867}, "sites": [["Rb", "2a", 0, 0, 0], ["Rb", "4h", 0.1755, 0.6755, 0.5], ["As", "2d", 0, 0.5, 0], ["Cl", "2b", 0, 0, 0.5], ["Cl", "4g", 0.1723, 0.6723, 0], ["Cl", "8k", 0.3798, 0.8798, 0.2497]], "relaxed_in": "r²SCAN+rVV10", "starting_structure": "a calculated one from the Alexandria database"}, "values": {"sites": {"Rb1": {"Vzz_1e21_V_per_m2": -3.43, "asymmetry": 0.0, "isotope": "87Rb", "quadrupole_coupling_size_MHz": 11.1, "highest_NQR_line_MHz": 5.53}, "Rb2": {"Vzz_1e21_V_per_m2": 0.58, "asymmetry": 0.28, "isotope": "87Rb", "quadrupole_coupling_size_MHz": 1.86, "highest_NQR_line_MHz": 0.943}, "As": {"Vzz_1e21_V_per_m2": -2.19, "asymmetry": 0.01, "isotope": "75As", "quadrupole_coupling_size_MHz": 16.5, "highest_NQR_line_MHz": 8.24}, "Cl1": {"Vzz_1e21_V_per_m2": 0.39, "asymmetry": 0.0, "Vzz_axis": "along c (towards a neighbouring Rb)", "isotope": "35Cl", "quadrupole_coupling_size_MHz": 0.769, "highest_NQR_line_MHz": 0.385}, "Cl2": {"Vzz_1e21_V_per_m2": 20.7, "asymmetry": 0.06, "Vzz_axis": "at right angles to c (towards a neighbouring As)", "isotope": "35Cl", "quadrupole_coupling_size_MHz": 40.8, "highest_NQR_line_MHz": 20.4}, "Cl3": {"Vzz_1e21_V_per_m2": 20.7, "asymmetry": 0.04, "Vzz_axis": "towards a neighbouring As", "isotope": "35Cl", "quadrupole_coupling_size_MHz": 41.0, "highest_NQR_line_MHz": 20.5}}}, "ground_state": {"method": "r²SCAN+rVV10", "program": "dft", "energy_above_hull_meV_per_atom": 51, "magnetic_order": "antiferromagnetic"}, "notes_on_the_results": {"notes": ["By Löwdin's projections, Cl1's p orbital along the axis of Vzz holds 1.93 electrons, and the two across it 1.94 each on average; Cl2's p orbital along the axis of Vzz holds 1.54 electrons, and the two across it 1.95 each on average; Cl3's p orbital along the axis of Vzz holds 1.56 electrons, and the two across it 1.95 each on average. These counts move charge from anions to cations, so they compare only between sites with like neighbours, and to about 0.03 electron. In our tests such counts followed large changes of a gradient, but not always those of about 10%.", "The remaining notes are on the crystal's structure and ground state.", "In r²SCAN+rVV10, a gap as narrow as this crystal's is often half the real one, or less."]}, "run_times": {"this_property": ["r²SCAN+rVV10 single point with electric field gradients (44 atoms, 36 k-points, spin-polarised): 38 s on 16 vCPUs (Intel Xeon).", "r²SCAN+rVV10 single point (44 atoms, 36 k-points, spin-polarised): 65 s on 16 vCPUs (Intel Xeon).", "Together these used 27 vCPU-minutes."]}}